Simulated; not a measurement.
{"formula": "Li4GdOsO6", "space_group": "C2", "property": "electric field gradients and quadrupole couplings", "method": {"name": "r²SCAN", "program": "dft", "known_error": "These runs use the DFT code's usual PAW data, as the ground state did."}, "notes": ["The gradients are for atoms at rest. Vzz is the tensor's principal value of largest size. A coupling is the size of eQVzz/h, for the isotope's tabulated quadrupole moment Q (Stone, IAEA, INDC(NDS)-0833, 2021). A site's number counts its element's sites in the structure's order.", "Spin–orbit coupling is left out, which can move the gradients at and beside Gd and Os. In our tests it moved some heavy elements' by next to nothing, and Bi's in Bi₂Se₃ by over half.", "The gradient at Gd is less sure than the known error says: in our tests on three metals, Gd's was 0.4 to 1.6 times the measured one.", "We haven't compared a gradient at Os with measurement, so the known error doesn't cover it.", "The gradients are those of the magnetic state, whose order, uneven filling of the orbitals or slight distortion can give a site a gradient or an asymmetry that the structure's symmetry forbids. Where it makes a site's atoms differ, the largest is given. An NQR line leaves out the hyperfine field of that order, which would split it.", "The gradient at Os depends on how its open d shell is filled, which spin–orbit coupling, left out here, can change. In our tests on four salts of Fe with nearly degenerate d orbitals, the splittings were mostly 1.6 to 3 times too large.", "The remaining notes are on the crystal's structure and ground state.", "With spin–orbit coupling a gap in r²SCAN is usually too narrow, so it needn't be nearer the real one than the gap without.", "The magnetic orders were compared without spin–orbit coupling, which is strong on Os, and can change which is lowest.", "r²SCAN can choose the wrong magnetic order, or give one to a crystal that really has none."], "caution": "Some of these results are doubtful; see the notes after them.", "structure": {"cell": {"a": 5.332, "b": 9.603, "c": 5.162, "beta": 106.98}, "sites": [["Li", "2a", 0, 0, 0], ["Li", "2a", 0, 0.2711, 0], ["Li", "2a", 0, 0.6744, 0], ["Li", "2b", 0, 0.8041, 0.5], ["Gd", "2b", 0, 0.4706, 0.5], ["Os", "2b", 0, 0.1406, 0.5], ["O", "4c", 0.2062, -0.0065, 0.7357], ["O", "4c", 0.2355, 0.145, 0.2647], ["O", "4c", 0.2229, 0.2864, 0.7349]], "relaxed_in": "r²SCAN", "starting_structure": "a calculated one from the Open Quantum Materials Database"}, "values": {"sites": {"Li1": {"Vzz_1e21_V_per_m2": -0.23, "asymmetry": 0.07, "isotope": "7Li", "quadrupole_coupling_size_MHz": 0.223, "highest_NQR_line_MHz": 0.111}, "Li2": {"Vzz_1e21_V_per_m2": 0.132, "asymmetry": 0.76, "isotope": "7Li", "quadrupole_coupling_size_MHz": 0.127, "highest_NQR_line_MHz": 0.07}, "Li3": {"Vzz_1e21_V_per_m2": -0.137, "asymmetry": 0.24, "isotope": "7Li", "quadrupole_coupling_size_MHz": 0.132, "highest_NQR_line_MHz": 0.067}, "Li4": {"Vzz_1e21_V_per_m2": -0.034, "asymmetry": 0.68, "isotope": "7Li", "quadrupole_coupling_size_MHz": 0.033, "highest_NQR_line_MHz": 0.018}, "Gd": {"Vzz_1e21_V_per_m2": 14.3, "asymmetry": 0.11, "isotope": "155Gd", "quadrupole_coupling_size_MHz": 438, "highest_NQR_line_MHz": 219}, "Os": {"Vzz_1e21_V_per_m2": -2.76, "asymmetry": 0.88, "Vzz_axis": "at 53° to its shortest bond (to O)", "isotope": "189Os", "quadrupole_coupling_size_MHz": 57.4, "highest_NQR_line_MHz": 32.2}, "O1": {"Vzz_1e21_V_per_m2": 6.67, "asymmetry": 0.17, "isotope": "17O", "quadrupole_coupling_size_MHz": 4.13, "highest_NQR_line_MHz": 1.23}, "O2": {"Vzz_1e21_V_per_m2": 6.45, "asymmetry": 0.12, "isotope": "17O", "quadrupole_coupling_size_MHz": 4.0, "highest_NQR_line_MHz": 1.2}, "O3": {"Vzz_1e21_V_per_m2": 6.56, "asymmetry": 0.2, "isotope": "17O", "quadrupole_coupling_size_MHz": 4.06, "highest_NQR_line_MHz": 1.21}}}, "ground_state": {"method": "r²SCAN", "program": "dft", "energy_above_hull_meV_per_atom": 40, "magnetic_order": "antiferromagnetic", "kind_of_order_is_decided_in_this_method": false}, "notes_on_the_results": {"notes": ["By Löwdin's projections in the DFT code, Os's d orbitals hold 5.78 electrons, and dxy + dx²−y² − (dxz + dyz)/2 − dz² is 0.00, with z along the axis of Vzz. These counts move charge from anions to cations, so they compare only between sites with like neighbours, and to about 0.03 electron. A positive imbalance makes Vzz more positive, but uneven p orbitals, which aren't counted, often outweigh it.", "Where the asymmetry is near 1, Vzz's sign and axis say little.", "The remaining notes are on the crystal's structure and ground state.", "Without a U, the gap in r²SCAN of a compound with moments on an open d shell can be several times too narrow."]}, "run_times": {"this_property": ["r²SCAN single point with electric field gradients (24 atoms, 144 k-points, spin-polarised): 1.8 min on 4 vCPUs (Intel Xeon).", "r²SCAN single point (24 atoms, 144 k-points, spin-polarised): 1.8 min on 16 vCPUs (Intel Xeon).", "Together these used 35 vCPU-minutes."]}}